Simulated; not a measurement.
{"property": "hyperfine couplings of a paramagnetic defect, as ESR and ENDOR would see them", "host": "α-quartz SiO₂", "formula": "SiO2", "defect": "N on a site of O next to Zr on a site of Si", "symbol": "N_O–Zr_Si", "charge": 2, "spin_S": "1/2", "method": "Every coupling is calculated by DFT, and not measured, in the plane-wave PAW program VASP 6.6.1 (a patched build), with the tensors as in Szász, Hornos, Marsman and Gali (Phys. Rev. B 88, 075202). Each is under its method's name: the screened hybrid HSE06; DD-PBE0, an unscreened hybrid with a share of 1/ε∞ = 0.417 of exact exchange (with ε∞ from r²SCAN in our DFT code); the meta-GGA r²SCAN; or the GGA PBEsol. With less exact exchange a trapped carrier tends to spread further. The cell has 144 sites, on r²SCAN's lattice from our DFT code, with the Γ point alone, a cutoff of 400 eV and the PAW files N, O, Si_GW and Zr_sv_GW. The starting structure and the spin came from an earlier search over sites, shapes and spins, in r²SCAN and HSE06 in our DFT code. HSE06 relaxed it at that spin, aiming at forces under 0.05 eV/Å. Each method was then made self-consistent at that one structure and spin, from HSE06's orbitals. The contact term includes VASP's perturbative term for the core's polarisation at N and O, which VASP finds with a GGA's potential in every method. It leaves out the frozen core's polarisation at Si and Zr. The calculation is scalar-relativistic, with no spin–orbit coupling, and so has no g shift and no orbital term. It has no vibrations either. Nuclear spins, moments and abundances are from EasySpin's table, after Stone (IAEA INDC(NDS)-0658 and 0650).", "lab_check": "For nuclei other than transition-metal guests' own, the method passed its check against 73 measured couplings of 45 centres: HSE06's median error in a coupling's size was 7%, with 65 within 30%. DD-PBE0's was 7%, r²SCAN's 10% and PBEsol's 19%. HSE06's median error in 16 measured quadrupole couplings' sizes was 8%, and 58 of 71 centres had the point group of their source's model. Signs weren't checked, and many of the measured values were read from abstracts or from others' tables. Another 8 measured centres have no finished calculation.", "known_error": "In tests in HSE06 on a few centres, the largest coupling of the atom with the most spin changed by up to 7% in a cell twice as large (5 centres, in SiC, AlN, Si₃N₄ and HfO₂), by up to 3% with a higher cutoff and finer grids (9 centres), and by under 1% when relaxed further (10). In the first two of those tests, weaker couplings changed by up to 11% and 6%. All of those were at the Γ point. For five more centres in smaller cells of InGaZnO₄, In₂O₃ and ZnO, three of them at a mean-value point, the higher cutoff and finer grids changed none by over 4%. In narrower gaps the spin reaches further, and the errors are larger: for Se⁺ in Si, in PBEsol, 512 sites on a mesh changed the nearest Si's coupling by about 20%, and a weaker one by over a factor of two. Each PAW file was tested on a few small radicals or free ions, against all-electron X2C in PySCF in the same functional, with the coupling's operator by our own code. Each isotope below has VASP's error in a for the worst test with s-like spin, and for the worst with pure p or d spin, whose a comes from polarisation alone, where there was such a test. Those errors are percentages of the all-electron HSE06 value, and a positive one lies on the side away from zero. With p or d spin, much of r²SCAN's and PBEsol's difference from HSE06 in a is this error in the core's treatment, so b and the atoms' spins compare the functionals more fairly. The field gradients weren't tested in that way. Quadrupole couplings of B, Zn, Ga, Ge and In may be somewhat off. Searching 61 defects again, with three times the random moves, found a lower state at 7 of their 183 stable charges (4%).", "definitions": "Couplings are for H = S·A·I, with the state's whole spin S, and include the sign of the isotope's magnetic moment. The isotropic part a is the contact term. The axial part b is half of the dipolar principal value of largest size, so an axial tensor has a + 2b along its axis and a − b across it. At g = 2, 28.0 MHz splits a line by 1 mT. Vzz is the electric field gradient's principal value of largest size, and η is |Vxx − Vyy|/|Vzz|. In the methods other than HSE06, b and Vzz are from the principal values whose axes lie nearest to HSE06's. An atom's spin is the net spin, in electrons, of all the space that is nearer to it than to any other atom, so a vacancy's is shared among its neighbours. The parts by angular momentum are those within its PAW sphere, which misses much of a diffuse orbital and can take in some of a neighbour's. Places are in Å from the defect's middle. They and the axes are in the Cartesian frame of the primitive cell below. A small v is a vacancy.", "notes": ["A small a of Zr is rough, and wasn't used in finding the point group. The couplings were calculated with VASP's fine grid doubled. "], "structure_in_HSE06": {"in_words": "One N lies 0.69 Å from a 2-fold site of O, with 1 O at 1.32 Å, 1 Si at 1.79 Å and 1 Zr at 2.17 Å. One Zr lies between the sites, with 6 O at 1.87 to 2.89 Å and 1 N at 2.17 Å. A 4-fold site of Si is empty, 1.50 Å from the N and 1.67 Å from the Zr. Those two atoms are 2.17 Å apart.", "atoms_as_element_x_y_z_spin": ["N -1.02 0.41 0.13 0.61", "Zr 1.04 0.26 -0.52 0.01", "O -1.27 -0.52 1.04 0.29", "Si -1.82 1.29 -1.21 0.01", "O 0.52 -1.45 -1.20 0.02", "O 1.74 -0.33 1.11 0.00", "O 2.67 0.08 -2.03 0.00", "O -0.37 1.79 -1.94 0.01"]}, "spin_on_all_atoms_by_element": {"HSE06": {"N": 0.61, "O": 0.37, "Si": 0.01, "Zr": 0.01}, "DD-PBE0": {"N": 0.65, "O": 0.34, "Si": 0.01, "Zr": 0.0}, "r²SCAN": {"N": 0.6, "O": 0.38, "Si": 0.01, "Zr": 0.0}, "PBEsol": {"N": 0.55, "O": 0.42, "Si": 0.02, "Zr": 0.01}}, "isotopes": {"¹⁴N": {"I": "1", "γ/2π_MHz/T": 3.078, "Q_barn": 0.02044, "natural_abundance_percent": 99.632, "tests_on_radicals": {"with s-like spin": {"all_electron_a_in_HSE06_MHz": 127, "VASP's_error_percent": {"HSE06": 2, "r²SCAN": 13, "PBEsol": 5}}, "with pure p spin": {"all_electron_a_in_HSE06_MHz": 26.2, "VASP's_error_percent": {"HSE06": 6, "r²SCAN": 67, "PBEsol": 22}}, "VASP's_error_in_b_in_HSE06_percent": 3}}, "⁹¹Zr": {"I": "5/2", "γ/2π_MHz/T": -3.975, "Q_barn": -0.176, "natural_abundance_percent": 11.22, "tests_on_radicals": {"with pure d spin": {"all_electron_a_in_HSE06_MHz": 241, "VASP's_error_percent": {"HSE06": 16, "r²SCAN": 58}}, "with s-like spin": {"all_electron_a_in_HSE06_MHz": -255, "VASP's_error_percent": {"HSE06": -12, "r²SCAN": -9, "PBEsol": -10}}, "VASP's_error_in_b_in_HSE06_percent": 0}}, "¹⁷O": {"I": "5/2", "γ/2π_MHz/T": -5.774, "Q_barn": -0.0256, "natural_abundance_percent": 0.038, "tests_on_radicals": {"with s-like spin": {"all_electron_a_in_HSE06_MHz": -275, "VASP's_error_percent": {"HSE06": 3, "r²SCAN": 15, "PBEsol": 6}}, "with pure p spin": {"all_electron_a_in_HSE06_MHz": -58.8, "VASP's_error_percent": {"HSE06": 5, "r²SCAN": 69, "PBEsol": 19}}, "VASP's_error_in_b_in_HSE06_percent": 2}}, "²⁹Si": {"I": "1/2", "γ/2π_MHz/T": -8.465, "natural_abundance_percent": 4.6832, "tests_on_radicals": {"with s-like spin": {"all_electron_a_in_HSE06_MHz": -416, "VASP's_error_percent": {"HSE06": 1, "r²SCAN": -5, "PBEsol": 2}}, "with pure p spin": {"all_electron_a_in_HSE06_MHz": -145, "VASP's_error_percent": {"HSE06": 3, "r²SCAN": -15, "PBEsol": 8}}, "VASP's_error_in_b_in_HSE06_percent": -1}}}, "about_the_shells": "No symmetry was imposed on the runs. The approximate point group has those of the crystal's operations that keep the nearby atoms within 0.07 Å (0.2 Å in a flexible network, if its bonds match), and the main spins and their couplings within 15%, in HSE06 or on a mesh if one was run. Spins and tensors are averaged over it, since the supercell and its k-point often have less symmetry than the defect. Where they split like nuclei by more than that, the group found is too low. A shell is the nuclei of one element that lie about as far from the defect's middle and whose principal values match within about 5% of the largest, by symmetry or by chance. Its values are their mean, and its place, neighbours and axis are those of one of them. Only the defect's own atoms, those with the most spin and the most strongly coupled are given, and none that lies nearly as close to the defect's image in the next cell. The values are for one frozen structure, whose spin can be gathered on fewer atoms than ESR finds. A real centre that hops or tunnels between like distortions shows their average, and one on another of the host's sites may differ.", "approximate_point_group": "C1", "shells": [{"nucleus": "¹⁴N", "count": 1, "role": "the defect's own and the one with the most spin in HSE06", "place_Å": "-1.02 0.41 0.13", "neighbours": "1 O at 1.32 Å, 1 Si at 1.79 Å and 1 Zr at 2.17 Å", "spin_on_each_atom": {"HSE06": 0.615, "DD-PBE0": 0.649, "r²SCAN": 0.605, "PBEsol": 0.549}, "spin_in_its_sphere_in_HSE06": {"s": 0.018, "p": 0.398}, "isotropic_a_MHz": {"HSE06": 29.9, "DD-PBE0": 37.8, "r²SCAN": 46.5, "PBEsol": 17.8}, "core's_part_of_a_in_HSE06_MHz": -31.3, "axial_b_MHz": {"HSE06": 31.7, "DD-PBE0": 33.4, "r²SCAN": 32.0, "PBEsol": 27.8}, "principal_values_in_HSE06_MHz": [93.4, -2.68, -0.97], "axis_of_b_in_HSE06": "0.07 0.74 0.67", "quadrupole_coupling_eQVzz/h_MHz": {"HSE06": -5.58, "DD-PBE0": -5.73, "r²SCAN": -5.64, "PBEsol": -5.25}, "η_in_HSE06": 0.69}, {"nucleus": "⁹¹Zr", "count": 1, "role": "the defect's own", "place_Å": "1.04 0.26 -0.52", "from_the_nearest_atom_with_the_most_spin_Å": 2.17, "neighbours": "6 O at 1.87 to 2.89 Å and 1 N at 2.17 Å", "spin_on_each_atom": {"HSE06": 0.005, "DD-PBE0": 0.003, "r²SCAN": 0.004, "PBEsol": 0.011}, "spin_in_its_sphere_in_HSE06": {"s": -0.002}, "isotropic_a_MHz": {"HSE06": 17.1, "DD-PBE0": 18.8, "r²SCAN": 16.2, "PBEsol": 14.2}, "axial_b_MHz": {"HSE06": -1.97, "DD-PBE0": -1.94, "r²SCAN": -1.91, "PBEsol": -2.13}, "principal_values_in_HSE06_MHz": [19.6, 18.6, 13.2], "axis_of_b_in_HSE06": "0.46 0.72 0.52", "quadrupole_coupling_eQVzz/h_MHz": {"HSE06": 25.4, "DD-PBE0": 26.1, "r²SCAN": 25.1, "PBEsol": 23.6}, "η_in_HSE06": 0.79}, {"nucleus": "¹⁷O", "count": 1, "place_Å": "-1.27 -0.52 1.04", "from_the_nearest_atom_with_the_most_spin_Å": 1.32, "neighbours": "1 N at 1.32 Å, 1 Si at 1.74 Å and 1 Zr at 2.89 Å", "spin_on_each_atom": {"HSE06": 0.286, "DD-PBE0": 0.273, "r²SCAN": 0.28, "PBEsol": 0.292}, "spin_in_its_sphere_in_HSE06": {"s": 0.006, "p": 0.234}, "isotropic_a_MHz": {"HSE06": -33.4, "DD-PBE0": -43.4, "r²SCAN": -47.2, "PBEsol": -15.1}, "core's_part_of_a_in_HSE06_MHz": 42.1, "axial_b_MHz": {"HSE06": -52.4, "DD-PBE0": -51.8, "r²SCAN": -51.1, "PBEsol": -50.6}, "principal_values_in_HSE06_MHz": [-138, 20.8, 17.2], "axis_of_b_in_HSE06": "0.15 0.74 0.65", "quadrupole_coupling_eQVzz/h_MHz": {"HSE06": -12.7, "DD-PBE0": -13.1, "r²SCAN": -12.8, "PBEsol": -12.0}, "η_in_HSE06": 0.57}, {"nucleus": "²⁹Si", "count": 1, "place_Å": "-1.82 1.29 -1.21", "from_the_nearest_atom_with_the_most_spin_Å": 1.79, "neighbours": "3 O at 1.58 to 1.69 Å and 1 N at 1.79 Å", "spin_on_each_atom": {"HSE06": 0.011, "DD-PBE0": 0.009, "r²SCAN": 0.007, "PBEsol": 0.012}, "spin_in_its_sphere_in_HSE06": {"s": -0.002, "p": -0.003, "d": 0.005}, "isotropic_a_MHz": {"HSE06": 14.7, "DD-PBE0": 19.1, "r²SCAN": 16.3, "PBEsol": 9.55}, "axial_b_MHz": {"HSE06": -1.63, "DD-PBE0": -1.6, "r²SCAN": -1.51, "PBEsol": -1.6}, "principal_values_in_HSE06_MHz": [16.9, 15.8, 11.5], "axis_of_b_in_HSE06": "-0.49 0.85 -0.21"}, {"nucleus": "¹⁷O", "count": 1, "place_Å": "-2.59 0.26 -2.12", "from_the_nearest_atom_with_the_most_spin_Å": 2.75, "neighbours": "2 Si at 1.58 to 1.64 Å", "spin_on_each_atom": {"HSE06": 0.021, "DD-PBE0": 0.018, "r²SCAN": 0.025, "PBEsol": 0.029}, "spin_in_its_sphere_in_HSE06": {"s": 0.001, "p": 0.018}, "isotropic_a_MHz": {"HSE06": -4.61, "DD-PBE0": -5.05, "r²SCAN": -5.71, "PBEsol": -3.61}, "core's_part_of_a_in_HSE06_MHz": 3.1, "axial_b_MHz": {"HSE06": -4.07, "DD-PBE0": -3.63, "r²SCAN": -4.9, "PBEsol": -5.25}, "principal_values_in_HSE06_MHz": [-12.8, -0.57, -0.51], "axis_of_b_in_HSE06": "0.65 -0.32 0.69", "quadrupole_coupling_eQVzz/h_MHz": {"HSE06": -5.39, "DD-PBE0": -5.51, "r²SCAN": -5.09, "PBEsol": -5.03}, "η_in_HSE06": 0.09}, {"nucleus": "¹⁷O", "count": 1, "place_Å": "0.52 -1.45 -1.20", "from_the_nearest_atom_with_the_most_spin_Å": 2.76, "neighbours": "1 Si at 1.63 Å and 1 Zr at 1.91 Å", "spin_on_each_atom": {"HSE06": 0.02, "DD-PBE0": 0.016, "r²SCAN": 0.023, "PBEsol": 0.028}, "spin_in_its_sphere_in_HSE06": {"s": 0.001, "p": 0.016}, "isotropic_a_MHz": {"HSE06": -4.87, "DD-PBE0": -5.06, "r²SCAN": -6.76, "PBEsol": -4.58}, "core's_part_of_a_in_HSE06_MHz": 2.57, "axial_b_MHz": {"HSE06": -3.16, "DD-PBE0": -2.75, "r²SCAN": -3.73, "PBEsol": -4.17}, "principal_values_in_HSE06_MHz": [-11.2, -1.98, -1.44], "axis_of_b_in_HSE06": "0.99 -0.13 -0.07", "quadrupole_coupling_eQVzz/h_MHz": {"HSE06": -2.89, "DD-PBE0": -3.02, "r²SCAN": -2.64, "PBEsol": -2.56}, "η_in_HSE06": 0.59}, {"nucleus": "¹⁷O", "count": 1, "place_Å": "-2.38 0.23 3.30", "from_the_nearest_atom_with_the_most_spin_Å": 3.45, "neighbours": "2 Si at 1.58 to 1.61 Å", "spin_on_each_atom": {"HSE06": 0.012, "DD-PBE0": 0.009, "r²SCAN": 0.015, "PBEsol": 0.021}, "spin_in_its_sphere_in_HSE06": {"p": 0.011}, "isotropic_a_MHz": {"HSE06": -1.89, "DD-PBE0": -2.05, "r²SCAN": -2.77, "PBEsol": -1.35}, "core's_part_of_a_in_HSE06_MHz": 1.87, "axial_b_MHz": {"HSE06": -2.52, "DD-PBE0": -2.01, "r²SCAN": -3.03, "PBEsol": -3.78}, "principal_values_in_HSE06_MHz": [-6.93, 0.66, 0.59], "axis_of_b_in_HSE06": "-0.65 0.16 0.74", "quadrupole_coupling_eQVzz/h_MHz": {"HSE06": -5.2, "DD-PBE0": -5.33, "r²SCAN": -4.93, "PBEsol": -4.86}, "η_in_HSE06": 0.24}, {"nucleus": "²⁹Si", "count": 1, "place_Å": "-2.69 -0.65 2.03", "from_the_nearest_atom_with_the_most_spin_Å": 2.74, "neighbours": "4 O at 1.58 to 1.74 Å", "spin_on_each_atom": {"HSE06": 0.003, "DD-PBE0": 0.002, "r²SCAN": 0.003, "PBEsol": 0.004}, "spin_in_its_sphere_in_HSE06": {"s": -0.001, "p": -0.001, "d": 0.002}, "isotropic_a_MHz": {"HSE06": 5.71, "DD-PBE0": 6.07, "r²SCAN": 6.47, "PBEsol": 5.97}, "axial_b_MHz": {"HSE06": -1.14, "DD-PBE0": -1.11, "r²SCAN": -1.08, "PBEsol": -1.1}, "principal_values_in_HSE06_MHz": [6.92, 6.79, 3.42], "axis_of_b_in_HSE06": "0.77 0.48 -0.42"}], "agreement_between_methods": {"about": "Each is against HSE06. The overlap is 1 − Σ|s − s′|/Σ(|s| + |s′|) over all atoms, and is 1 where their spins are the same. The counts and the mean are over the shells above that have a principal value of 5 MHz or more in HSE06, and the mean is of the changes' sizes, in the principal value whose axis lies nearest to that of HSE06's largest.", "DD-PBE0": {"overlap_of_the_atoms'_spins": 0.97, "shells_with_the_same_sign_of_a": "8 of 8", "same_strongest_shell": true, "mean_change_in_the_largest_principal_value_percent": 10}, "r²SCAN": {"overlap_of_the_atoms'_spins": 0.98, "shells_with_the_same_sign_of_a": "8 of 8", "same_strongest_shell": true, "mean_change_in_the_largest_principal_value_percent": 16}, "PBEsol": {"overlap_of_the_atoms'_spins": 0.94, "shells_with_the_same_sign_of_a": "8 of 8", "same_strongest_shell": true, "mean_change_in_the_largest_principal_value_percent": 18}}, "host_crystal": {"space_group": "P3_221", "primitive_cell_Å": ["4.9192 0.0000 0.0000", "-2.4596 4.2602 0.0000", "0.0000 0.0000 5.4160"], "supercell_matrix": [[-2, 1, 0], [-2, -3, 0], [2, 1, 2]], "nearest_image_Å": 13}, "run_times": ["a rough start in PBEsol or PBEsol+U, an HSE06 relaxation, and the couplings in HSE06 and then in the three other methods, in VASP (144 atoms): 6,701 s on 16 vCPUs (AMD EPYC)."]}